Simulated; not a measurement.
{"formula": "CsK2TlI4", "space_group": "P2/m", "property": "electric field gradients and quadrupole couplings", "method": {"name": "r²SCAN+rVV10", "program": "dft", "known_error": "In our tests on 74 crystals, 83 quadrupole couplings of various elements lay typically 10% from the measured ones, and within 25% four times in five, though small ones can be far off."}, "notes": ["The gradients are for atoms at rest. Vzz is the tensor's principal value of largest size. A coupling is the size of eQVzz/h, for the isotope's tabulated quadrupole moment Q (Stone, IAEA, INDC(NDS)-0833, 2021). A site's number counts its element's sites in the structure's order.", "Spin–orbit coupling is left out, which can move the gradients at and beside Tl and I. In our tests it moved some heavy elements' by next to nothing, and Bi's in Bi₂Se₃ by over half.", "We haven't compared a gradient at Tl with measurement, so the known error doesn't cover it.", "The remaining notes are on the crystal's structure and ground state.", "Without spin–orbit coupling, the gap in r²SCAN+rVV10 of a halide of Tl or Pb is typically about 10% too narrow.", "With spin–orbit coupling a gap in r²SCAN+rVV10 is usually too narrow, so it needn't be nearer the real one than the gap without."], "caution": "Some of these results are doubtful; see the notes after them.", "structure": {"cell": {"a": 8.752, "b": 5.037, "c": 8.839, "beta": 109.12}, "sites": [["Cs", "1a", 0, 0, 0], ["K", "1f", 0, 0.5, 0.5], ["K", "1g", 0.5, 0, 0.5], ["Tl", "1e", 0.5, 0.5, 0], ["I", "2m", 0.2596, 0, 0.7415], ["I", "2n", 0.2692, 0.5, 0.2681]], "relaxed_in": "r²SCAN+rVV10", "starting_structure": "a calculated one from the Alexandria database"}, "values": {"sites": {"Cs": {"Vzz_1e21_V_per_m2": 1.74, "asymmetry": 0.8, "isotope": "133Cs", "quadrupole_coupling_size_MHz": 0.144, "highest_NQR_line_MHz": 0.029}, "K1": {"Vzz_1e21_V_per_m2": -0.32, "asymmetry": 0.56, "isotope": "39K", "quadrupole_coupling_size_MHz": 0.472, "highest_NQR_line_MHz": 0.248}, "K2": {"Vzz_1e21_V_per_m2": -0.24, "asymmetry": 0.9, "isotope": "39K", "quadrupole_coupling_size_MHz": 0.354, "highest_NQR_line_MHz": 0.2}, "Tl": {"Vzz_1e21_V_per_m2": -1.77, "asymmetry": 0.61}, "I1": {"Vzz_1e21_V_per_m2": -7.55, "asymmetry": 0.18, "Vzz_axis": "along its bonds to Cs and K", "isotope": "127I", "quadrupole_coupling_size_MHz": 126, "highest_NQR_line_MHz": 37.5}, "I2": {"Vzz_1e21_V_per_m2": 7.69, "asymmetry": 0.06, "Vzz_axis": "along its bonds to K and Tl", "isotope": "127I", "quadrupole_coupling_size_MHz": 128, "highest_NQR_line_MHz": 38.3}}}, "ground_state": {"method": "r²SCAN+rVV10", "program": "dft", "energy_above_hull_meV_per_atom": 30, "magnetic_order": "none"}, "notes_on_the_results": {"notes": ["By Löwdin's projections, I1's p orbital along the axis of Vzz holds 1.86 electrons, and the two across it 1.83 each on average; I2's p orbital along the axis of Vzz holds 1.82 electrons, and the two across it 1.86 each on average. These counts move charge from anions to cations, so they compare only between sites with like neighbours, and to about 0.03 electron. In our tests an imbalance of under 0.2 electron followed the gradient poorly.", "Where the asymmetry is near 1, Vzz's sign and axis say little."]}, "run_times": {"this_property": ["r²SCAN+rVV10 single point with electric field gradients (8 atoms, 120 k-points): 41 s on 4 vCPUs (Intel Xeon).", "r²SCAN+rVV10 single point (8 atoms, 120 k-points): 56 s on 4 vCPUs (Intel Xeon).", "Together these used 6.5 vCPU-minutes."]}}